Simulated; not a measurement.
{"formula": "BaAg2SnSe2S2", "space_group": "C2", "property": "surface energy and band edges", "of": {"face": "(0 1 0)", "terminations": ["2 S, with Sn at 1.34 Å beneath it as cut", "2 Se, with BaAg2 at 1.40 Å beneath it as cut"]}, "method": {"name": "r²SCAN+rVV10 on a slab", "program": "dft"}, "notes": ["The cut breaks 3.5 Ag–S (2.80 Å), 3.5 Ag–Se (2.98 Å), 3.5 Ba–S (3.31 Å) and 3.5 Ba–Se (3.37 Å) bonds per nm², for the two new faces together.", "The slab's two sides differ, so its energy and stress are their means, and any pair of numbers is in the order of the terminations.", "The slab is bare and stoichiometric. A learned potential (PET-OMat) chose its cut.", "The values leave out spin–orbit coupling.", "The remaining notes are on the crystal's structure and ground state.", "r²SCAN+rVV10 puts Cu's and Ag's filled d levels too high, so such a compound's gap is typically 0.6 to 1.1 eV too narrow, and can close."], "caution": "Some of these results are doubtful; see the notes after them.", "structure": {"cell": {"a": 10.749, "b": 7.295, "c": 7, "beta": 130.13}, "sites": [["Ag", "4c", 0.183, 0, 0.1677], ["Ba", "2a", 0, 0.4966, 0], ["Sn", "2b", 0, 0.0166, 0.5], ["Se", "4c", 0.1719, 0.8072, 0.465], ["S", "4c", 0.1713, 0.2009, 0.8723]], "relaxed_in": "r²SCAN+rVV10", "starting_structure": "a calculated one from the Open Quantum Materials Database", "slab": {"atoms": 40, "thickness_A": 18.2, "surface_cell": {"a": 7.0, "b": 8.22, "gamma": 90.5}}}, "values": {"mean_surface_energy_J_per_m2": null, "ionisation_energy_eV": null, "electron_affinity_eV": null}, "ground_state": {"method": "r²SCAN+rVV10", "program": "dft", "energy_above_hull_meV_per_atom": 4, "magnetic_order": "none"}, "notes_on_the_results": {"notes": ["As cut, the slab has an electric field inside, from a polar cut or from charge that passes between its sides, and it wasn't relaxed. Another termination of this face needn't have one. Such a field tilts a slab's levels, and makes its energy depend on its thickness. So its figures are unreliable, and none is given as a value."], "on_the_method": {"known_error": "None applies, since it gives no value."}}, "run_times": {"this_property": ["The learned potential PET-OMat, first guess at the structure, which DFT may not use (8 atoms): 12 s on 4 vCPUs (AMD EPYC).", "The learned potential PET-OMat, screening and relaxations of candidate slabs, 5 runs (at most 128 atoms): from 43 s (1 face) to 3.8 min (12 faces) on 16 vCPUs (AMD EPYC), summing to 8.3 min.", "r²SCAN+rVV10 single point, 21 runs: from 17 s (32 atoms, 6 k-points, cell with vacuum) to 8.6 min (96 atoms, 27 k-points, cell with vacuum) on 16 vCPUs, summing to 43 min.", "r²SCAN+rVV10 single point, 5 runs: from 24 s (8 atoms, 160 k-points) to 41 s (8 atoms, 200 k-points) on 4 vCPUs (AMD EPYC), summing to 2.9 min.", "r²SCAN+rVV10 relaxation in a fixed cell, 9 runs (cell with vacuum): from 38 s (24 atoms, 16 k-points, 6 steps) to 7.8 min (96 atoms, 12 k-points, 9 steps) on 16 vCPUs (AMD EPYC), summing to 22 min.", "r²SCAN+rVV10 single point with band energies, 3 runs (cell with vacuum): from 74 s (40 atoms, 20 k-points, bands at 16 k-points) to 2.0 min (48 atoms, 15 k-points, bands at 17 k-points) on 16 vCPUs (AMD EPYC), summing to 4.8 min.", "r²SCAN+rVV10 single point with band energies, 2 runs (8 atoms, bands at 1 k-point): 16 s (80 k-points) and 19 s (100 k-points) on 4 vCPUs (AMD EPYC).", "HSE06 single point with band energies (8 atoms, 80 k-points, bands at 1 k-point): 39 s on 16 vCPUs (AMD EPYC).", "HSE06 single point, 4 runs (cell with vacuum): from 78 s (24 atoms, 9 k-points) to 8.7 min (64 atoms, 4 k-points) on 16 vCPUs (AMD EPYC), summing to 14 min.", "Together these used 25 vCPU-hours.", "These runs were for 6 cuts of its faces together."]}}